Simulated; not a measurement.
{"fragment": "SiCH3", "formula": "SiCH3", "face": "C49-TiSi₂(021)", "about": "Part of a network of reactions for the thermal atomic layer deposition of TiSi2 on itself. The slab was cut from the crystal at rev-vdW-DF2's lattice (a = 3.537, b = 13.585, c = 3.572 Å), and is 8.6 Å thick, with its lowest 56% of atoms held and Si outermost. In rev-vdW-DF2 it had the lowest surface energy, by only 0.1%, of 34 endings of 9 low-index faces that aren't polar, each in its smallest cell, at chemical potentials midway between those of the film's equilibria with its two neighbouring solids. In rev-vdW-DF2's tests of this slab with Cl, CO and an adatom, a finer k-mesh than the energies' moved an energy of adsorption by up to 0.010 eV (0.7%), a wider cell (where the site was the same) by 0.01 eV (0.8%), and more held layers by 0.04 eV (3.3%), where the percentages are of those energies' mean size. By rev-vdW-DF2's static energies this ending would take up more Si even at the film's Si-poor limit, so a lone fragment here binds to a face that would probably be partly covered. The solid TiSi2 of a cycle's reactions is the usual form, against which this one's static energy is -0.015 eV an atom in rev-vdW-DF2. The film is taken to be this form of the crystal, though it may grow in another, or be amorphous.", "method": "Plane-wave PAW DFT. rev-vdW-DF2 made the structures and vibrations, from starts that learned potentials proposed, and r²SCAN+rVV10, optB88-vdW and RPBE are single points on those structures. optB88-vdW is close kin to rev-vdW-DF2, so their agreement shows little, and RPBE has no dispersion, so it binds large fragments too weakly. A star marks what is adsorbed. Each fragment is alone in its cell on a clean face, where a film that grows is crowded and rough. Energies are electronic, with no zero-point energy unless they say so. The slab is Ti30Si60, with its lowest 50 atoms held, in a cell of 1.36 nm² by 25 Å, with a dipole correction. Its k-mesh is 2×2 shifted for structures and 3×3 for energies, which are extrapolated from a Gaussian smearing of 0.2 eV. Each energy had a search for lower electronic states. rev-vdW-DF2's also tested for a magnet, and the other methods have spin only where it found one. Free molecules and solids were relaxed in rev-vdW-DF2 too, in cells and meshes of their own, and each method has one cutoff for them and the slab. Atoms count as bonded within 1.22 times the sum of their covalent radii plus 0.1 Å, and hollows of different stacking aren't told apart. Wavenumbers are with the slab held still, so by the reduced mass the stretch of a bond to one of its atoms is too low, by up to about half where that atom is much the lighter.", "search": "The learned potential PET-MAD relaxed 40 starts, which were made by docking it at random sites. It then tried 16 changes to the lowest. Another learned potential relaxed 96 more starts. DFT relaxed 3 of the proposed structures.", "known_errors": ["Against 9 binding energies of H, O and small molecules on Ru, Rh and Ir, derived from measurements, the mean absolute error was 0.33 eV (29% of the mean size) in rev-vdW-DF2, 0.49 (43%) in r²SCAN+rVV10, 0.33 (29%) in optB88-vdW and 0.29 (25%) in RPBE. In rev-vdW-DF2, all of them were too strong. RPBE's error is mostly that of NH₃ and two alkanes, which it binds too weakly or not at all. In rev-vdW-DF2, 7 differences between them of over 0.2 eV (0.61 on average) were 25% off, and 100% had the right sign. So rev-vdW-DF2 missed our pass mark (0.2 eV and 25%, with differences under 50% off and 85% right in sign). Trends between faces are barely tested. No measured case had a halogen, a precursor or a large ligand, or was on Mo or a compound.", "A random 75 early fragments were searched again, about three times as hard and from another seed. In rev-vdW-DF2 that found a state over 0.1 eV lower (3% of a mean formation energy) in 6 of them, by at most 0.8 eV. The larger ones among them had had about 50 to 65 starts on PET-MAD, where later ones have 112."], "formation_energy_eV": {"reaction": "CH4(g) + SiH4(g) → SiCH3* + 2.5 H2(g)", "rev-vdW-DF2": -0.51, "r²SCAN+rVV10": -0.51, "optB88-vdW": -0.35, "RPBE": -0.03, "range": "0.48 eV, 137% of their mean size (0.16 eV without RPBE)", "signs": "too near zero to tell"}, "in_rev-vdW-DF2": {"bonded": "Si to 4 Si and 2 Ti", "bonds_to_the_slab_Å": {"Si5–Si(s)": [2.56, 2.56, 2.63, 2.88], "Si5–Ti(s)": [2.69, 2.69]}, "own_bonds_Å": {"C1–H2": 1.1, "C1–H3": 1.1, "C1–H4": 1.1, "C1–Si5": 1.89}, "bader_charge_e": -0.08, "bader_charges_e": {"C1": -0.71, "H2": 0.03, "H3": 0.03, "H4": 0.03, "Si5": 0.54}, "work_function_eV": {"clean": 4.95, "with_it": 4.58}, "d_band_centre_of_the_bonded_atoms_when_clean_eV": 1.01, "largest_move_of_a_slab_atom_Å": 0.19, "wavenumbers_cm-1": "106 114 118 151 209 221 670 745 746 1217 1396 1396 2942 3026 3027", "poses_and_their_eV_above_it_on_the_structures_mesh": [["Si to 4 Si and 2 Ti", 0.0], ["Si to 2 Si and 1 Ti", 0.15]], "structure_Å": "C1 0.00 0.00 2.60; H2 -0.66 -0.79 2.99; H3 1.02 -0.18 2.97; H4 -0.35 0.97 2.97; Si5 -0.03 -0.03 0.71; Si(s) -0.63 -0.72 -2.02; Ti(s) 1.89 -0.52 -1.11; Ti(s) -0.78 1.81 -1.11; Si(s) 0.13 -2.35 -0.35; Si(s) -2.35 -0.20 -0.35; Si(s) 1.65 1.90 0.07"}, "run_times": ["a search for a fragment's poses with the learned potential PET-MAD (95 atoms): 223 s on 16 vCPUs (Intel Xeon).", "relaxations with a learned potential, and not DFT (95 atoms): 8 s on one shared H100.", "rev-vdW-DF2 relaxation of a slab, 4 runs (90 to 95 atoms): 52 to 339 s each on 16 vCPUs (Intel Xeon).", "rev-vdW-DF2 single point on a slab, with a search for lower electronic states, 3 runs (90 to 95 atoms): 31 to 380 s each on 16 vCPUs (AMD EPYC, Intel Xeon).", "r²SCAN+rVV10 single point on a slab, with a search for lower electronic states, 2 runs (90 to 95 atoms): 119 to 219 s each on 16 vCPUs (AMD EPYC).", "optB88-vdW single point on a slab, with a search for lower electronic states, 2 runs (90 to 95 atoms): 33 to 187 s each on 16 vCPUs (AMD EPYC, Intel Xeon).", "RPBE single point on a slab, with a search for lower electronic states, 2 runs (90 to 95 atoms): 44 to 51 s each on 16 vCPUs (AMD EPYC).", "rev-vdW-DF2 force constants of an adsorbate by finite differences in the DFT code (95 atoms): 975 s on 16 vCPUs (Intel Xeon)."]}